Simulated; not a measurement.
{"formula": "CsAsO3", "space_group": "P2_1/c", "property": "electric field gradients and quadrupole couplings", "method": {"name": "r²SCAN", "program": "dft", "known_error": "In our tests on 74 crystals, 83 quadrupole couplings of various elements lay typically 10% from the measured ones, and within 25% four times in five, though small ones can be far off."}, "notes": ["The gradients are for atoms at rest. Vzz is the tensor's principal value of largest size. A coupling is the size of eQVzz/h, for the isotope's tabulated quadrupole moment Q (Stone, IAEA, INDC(NDS)-0833, 2021). A site's number counts its element's sites in the structure's order.", "The remaining notes are on the crystal's structure and ground state.", "The gap in r²SCAN is typically 20 to 30% too narrow, by our tests."], "structure": {"cell": {"a": 6.995, "b": 4.503, "c": 14.127, "beta": 113.14}, "sites": [["Cs", "4e", 0.1869, 0.145, 0.4072], ["As", "4e", 0.3595, 0.507, 0.6777], ["O", "4e", 0.1477, 0.1545, 0.1757], ["O", "4e", 0.3646, 0.6707, 0.5751], ["O", "4e", 0.4283, 0.7443, 0.2836]], "relaxed_in": "r²SCAN", "starting_structure": "a guess, made by putting other elements into another crystal's structure, and relaxing or resizing it with learned potentials"}, "values": {"sites": {"Cs": {"Vzz_1e21_V_per_m2": 3.13, "asymmetry": 0.48, "isotope": "133Cs", "quadrupole_coupling_size_MHz": 0.259, "highest_NQR_line_MHz": 0.054}, "As": {"Vzz_1e21_V_per_m2": -18.2, "asymmetry": 0.56, "Vzz_axis": "at 29° to its shortest bond (to O)", "isotope": "75As", "quadrupole_coupling_size_MHz": 137, "highest_NQR_line_MHz": 72.1}, "O1": {"Vzz_1e21_V_per_m2": 14.2, "asymmetry": 0.05, "isotope": "17O", "quadrupole_coupling_size_MHz": 8.78, "highest_NQR_line_MHz": 2.63}, "O2": {"Vzz_1e21_V_per_m2": 14.2, "asymmetry": 0.05, "isotope": "17O", "quadrupole_coupling_size_MHz": 8.8, "highest_NQR_line_MHz": 2.64}, "O3": {"Vzz_1e21_V_per_m2": 13.5, "asymmetry": 0.71, "isotope": "17O", "quadrupole_coupling_size_MHz": 8.36, "highest_NQR_line_MHz": 2.32}}}, "ground_state": {"method": "r²SCAN", "program": "dft", "energy_above_hull_meV_per_atom": 0, "magnetic_order": "none"}, "notes_on_the_results": {"notes": ["By Löwdin's projections, As's p orbital along the axis of Vzz holds 0.66 electrons, and the two across it 0.68 each on average. These counts move charge from anions to cations, so they compare only between sites with like neighbours, and to about 0.03 electron. In our tests an imbalance of under 0.2 electron followed the gradient poorly."]}, "run_times": {"this_property": ["r²SCAN single point with electric field gradients (20 atoms, 96 k-points): 7 s on 16 vCPUs (AMD EPYC).", "r²SCAN single point (20 atoms, 96 k-points): 9 s on 16 vCPUs (AMD EPYC).", "Together these used 4.3 vCPU-minutes."]}}